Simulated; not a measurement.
{"formula": "C17H17NO5", "space_group": "P-1", "property": "spin–orbit splittings at the band edges", "method": {"name": "r²SCAN with spin–orbit coupling", "program": "dft", "known_error": "In our tests on 11 semiconductors with no atom heavier than tellurium, r²SCAN's split-off energies were typically 5% under the measured ones (in Carrier and Wei, arXiv:cond-mat/0403409), while its gaps are usually too narrow, and its spin splittings have had only one test against measurement (Sakano et al., arXiv:1205.3005)."}, "notes": ["The bands, and so the gap, were made self-consistent with spin–orbit coupling, with no atom moved.", "The crystal has an inversion, which with time reversal keeps every level twofold, so no band's spins are split.", "Coordinates of k are in the reciprocal axes of the conventional cell.", "The remaining notes are on the crystal's structure and ground state.", "In a crystal of molecules, the gap in r²SCAN+rVV10 was typically 35 to 45% narrower than by G₀W₀ in our tests."], "values": {"r²SCAN_gap_without_the_coupling_eV": 3.28, "r²SCAN_gap_with_the_coupling_eV": 3.28, "valence_top_at": "zone-boundary point k = (0.5, 0, 0)", "conduction_bottom_at": "zone-boundary point k = (0, 0.5, 0.5)", "valence_spin_splitting_meV": 0, "valence_spin_splitting_coefficient_α_eV_Å": 0, "conduction_spin_splitting_meV": 0, "conduction_spin_splitting_coefficient_α_eV_Å": 0}, "structure": {"cell": {"a": 7.807, "b": 9.692, "c": 10.501, "alpha": 71.18, "beta": 83.69, "gamma": 76.06}, "sites": [["C", "2i", -0.0081, 0.3241, 0.3497], ["C", "2i", 0.0254, 0.7057, 0.5141], ["C", "2i", 0.0812, 0.2915, 0.7038], ["C", "2i", 0.1047, 0.3155, 0.5581], ["C", "2i", 0.1415, 0.3755, 0.2745], ["C", "2i", 0.1821, 0.7634, 0.441], ["C", "2i", 0.1875, 0.8813, 0.8429], ["C", "2i", 0.2154, 0.2711, 0.9033], ["C", "2i", 0.2193, 0.7327, 0.923], ["C", "2i", 0.2474, 0.3667, 0.4865], ["C", "2i", 0.2681, 0.9714, 0.2844], ["C", "2i", 0.2849, 0.9221, 0.7227], ["C", "2i", 0.348, 0.6262, 0.8834], ["C", "2i", 0.401, 0.2151, 0.9518], ["C", "2i", 0.4143, 0.8156, 0.6838], ["C", "2i", 0.4176, 0.4514, 0.2787], ["C", "2i", 0.4475, 0.6667, 0.7641], ["H", "2i", 0.1049, 0.6926, 0.707], ["H", "2i", 0.0865, 0.9651, 0.8725], ["H", "2i", 0.133, 0.191, 0.9519], ["H", "2i", 0.1457, 0.6984, 0.0171], ["H", "2i", 0.1508, 0.3782, 0.9184], ["H", "2i", 0.2106, 0.0901, 0.2446], ["H", "2i", 0.2594, 0.0369, 0.6583], ["H", "2i", 0.2976, 0.9197, 0.2042], ["H", "2i", 0.3506, 0.3865, 0.5347], ["H", "2i", 0.3702, 0.511, 0.9471], ["H", "2i", 0.3881, 0.9523, 0.3374], ["H", "2i", 0.4025, 0.2092, 0.0571], ["H", "2i", 0.3668, 0.5439, 0.1909], ["H", "2i", 0.4556, 0.1046, 0.9411], ["H", "2i", 0.4864, 0.2889, 0.8939], ["H", "2i", 0.4894, 0.8487, 0.5899], ["H", "2i", 0.4747, 0.4943, 0.3444], ["O", "2i", 0.057, 0.7265, 0.2337], ["O", "2i", 0.135, 0.9081, 0.3747], ["O", "2i", 0.1691, 0.4009, 0.1526], ["O", "2i", 0.2272, 0.2908, 0.7595], ["O", "2i", 0.3314, 0.6886, 0.447], ["N", "2i", 0.2653, 0.3958, 0.3524]], "relaxed_in": "r²SCAN+rVV10", "starting_structure": "a measured one from the Crystallography Open Database"}, "ground_state": {"method": "r²SCAN+rVV10", "program": "dft", "energy_above_hull_meV_per_atom": 198, "magnetic_order": "none"}, "notes_on_the_results": {"notes": ["Without the coupling, neither edge is a threefold level that lies clear of the other bands, so no split-off energy is given.", "The remaining notes are on the crystal's structure and ground state.", "Its volume ends 7% smaller than in the measured structure from which it began. The calculation leaves out thermal and zero-point expansion."]}, "run_times": {"this_property": ["r²SCAN single point, 2 runs (80 atoms): 10 s (18 k-points) and 64 s (60 k-points) on 16 vCPUs (Intel Xeon).", "r²SCAN single point with band energies, 2 runs (80 atoms, 18 k-points): 39 s (bands at 37 k-points) and 52 s (bands at 66 k-points) on 16 vCPUs (Intel Xeon).", "r²SCAN+SOC single point with band energies (80 atoms, 18 k-points, with a search for the band edges over many further k-points): 1.7 min on 16 vCPUs (Intel Xeon).", "Together these used 71 vCPU-minutes."]}}